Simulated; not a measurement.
{"formula": "Cs2Pb3F8", "space_group": "C2/m", "property": "orbital make-up of the electronic states", "method": {"name": "r²SCAN, with Löwdin's projections of the states", "program": "our DFT code", "known_error": "In our tests on 61 crystals, our DFT code and VASP agreed within 0.05 eV on a centre and 1 point on a share nine times in ten, but another choice of orbitals often changes a share by 10 to 60% of itself, and typically moves a centre by 0.1 eV, or by 0.3 for an early metal's d and 0.7 for a metal's p."}, "notes": ["Our DFT code projects the states on free atoms' orbitals, made orthogonal by Löwdin's method, and our own script averages over energy, so counts and shares are approximate.", "A shell's centre is the mean energy of the middle 80% of its filled states, over all its element's atoms, and its marks are the means around their 10% and 90% points. Its count includes its share of the bonds, so a formally empty shell has one too.", "What a shell has below the lowest energy that is counted, as in the 2s bands of N, O and F, is left out, so its count can be short.", "Energies are from the valence-band top, and states are counted down to −12 eV, or −17 for Cs 5p and Pb 6s. A shell may have gaps between its marks, so its centre is a mean and needn't be a level. Weight in a distant band can pull a mark far out, and the centre too.", "The shares of the highest filled and the lowest empty state are means over any states that are degenerate with them. Those within 0.3 eV can differ, since a flatter band nearby can outweigh that state.", "The rest of the states lies in shells that aren't named, such as most elements' outer s, or in no orbital, as between the atoms. Most metals' empty p shells aren't projected on, so their neighbours' counts and shares take in part of that weight.", "The empty d shell of Cs isn't projected on, so the other atoms' shares take in part of that weight.", "These states are calculated without spin–orbit coupling, which would split Cs 5p and Pb 6p.", "The remaining notes are on the crystal's structure and ground state.", "Without spin–orbit coupling, the gap in r²SCAN of a halide of Tl or Pb is typically about 10% too narrow.", "With spin–orbit coupling a gap in r²SCAN is usually too narrow, so it needn't be nearer the real one than the gap without."], "values": {"filled_shells": {"Cs 5p": {"electrons_per_atom": 6.0, "centre_eV": -6.23, "lower_mark_eV": -6.4, "upper_mark_eV": -5.5}, "Pb 6s": {"electrons_per_atom": 1.9, "centre_eV": -4.89, "lower_mark_eV": -6.7, "upper_mark_eV": -0.2}, "Pb 6p": {"electrons_per_atom": 0.7, "centre_eV": -3.34, "lower_mark_eV": -4.2, "upper_mark_eV": -2.8}, "F 2p": {"electrons_per_atom": 5.7, "centre_eV": -2.63, "lower_mark_eV": -4.1, "upper_mark_eV": -1.5}}, "shares_within_0.3_eV_of_the_valence_band_top_percent": {"F 2p": 65, "Pb 6s": 33, "the rest": 1}, "shares_within_0.3_eV_of_the_conduction_band_bottom_percent": {"Pb 6p": 71, "F 2p": 4, "the rest": 25}, "shares_of_the_highest_filled_state_percent": {"F 2p": 64, "Pb 6s": 35, "the rest": 1}, "shares_of_the_lowest_empty_state_percent": {"Pb 6p": 68, "F 2p": 3, "the rest": 29}}, "structure": {"cell": {"a": 13.886, "b": 7.781, "c": 6.537, "beta": 111.18}, "sites": [["Cs", "4i", 0.2817, 0, 0.8393], ["Pb", "2a", 0, 0, 0], ["Pb", "4h", 0, 0.2589, 0.5], ["F", "4i", 0.0932, 0, 0.4055], ["F", "4i", 0.4008, 0, 0.5409], ["F", "8j", 0.1017, 0.2129, 0.8878]], "relaxed_in": "r²SCAN", "starting_structure": "a calculated one from the Alexandria database"}, "ground_state": {"method": "r²SCAN", "program": "our DFT code", "energy_above_hull_meV_per_atom": 76, "magnetic_order": "none"}, "notes_on_the_results": {"notes": ["The highest energy at which Cs 5p holds most of the states is −5.94 eV, and the next band begins 2.20 eV above that."]}, "run_times": {"this_property": ["Our DFT code, r²SCAN single point with density of states (13 atoms, 4×4×4 k-mesh, 9×9×9 k-mesh for the density of states): 58 s on 16 vCPUs (Intel Xeon)."]}}